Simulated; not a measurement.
{"formula": "Cs2CuF8", "space_group": "C2/m", "property": "orbital make-up of the electronic states", "method": {"name": "r²SCAN, with Löwdin's projections of the states", "program": "our DFT code", "known_error": "In our tests on 61 crystals, our DFT code and VASP agreed within 0.05 eV on a centre and 1 point on a share nine times in ten, but another choice of orbitals often changes a share by 10 to 60% of itself, and typically moves a centre by 0.1 eV, or by 0.3 for an early metal's d and 0.7 for a metal's p."}, "notes": ["Our DFT code projects the states on free atoms' orbitals, made orthogonal by Löwdin's method, and our own script averages over energy, so counts and shares are approximate.", "A shell's centre is the mean energy of the middle 80% of its filled states, over all its element's atoms, and its marks are the means around their 10% and 90% points. Its count includes its share of the bonds, so a formally empty shell has one too.", "What a shell has below the lowest energy that is counted, as in the 2s bands of N, O and F, is left out, so its count can be short.", "Energies are from the valence-band top, and states are counted down to −12 eV, or −17 for Cs 5p. A shell may have gaps between its marks, so its centre is a mean and needn't be a level. Weight in a distant band can pull a mark far out, and the centre too.", "The shares of the highest filled and the lowest empty state are means over any states that are degenerate with them. Those within 0.3 eV can differ, since a flatter band nearby can outweigh that state.", "The rest of the states lies in shells that aren't named, such as most elements' outer s, or in no orbital, as between the atoms. Most metals' empty p shells aren't projected on, so their neighbours' counts and shares take in part of that weight.", "The empty d shell of Cs isn't projected on, so the other atoms' shares take in part of that weight.", "These states are calculated without spin–orbit coupling, which would split Cs 5p.", "The remaining notes are on the crystal's structure and ground state.", "r²SCAN can choose the wrong magnetic order, or give one to a crystal that really has none."], "caution": "The crystal's structure or ground state is in some doubt; see the notes after the results.", "structure": {"cell": {"a": 11.308, "b": 6.026, "c": 7.267, "beta": 125.46}, "sites": [["Cs", "4i", 0.2361, 0, 0.7177], ["Cu", "2a", 0, 0, 0], ["F", "4i", 0.1966, 0, 0.2645], ["F", "4i", 0.4938, 0, 0.3982], ["F", "8j", 0.0431, 0.2083, 0.8745]], "relaxed_in": "r²SCAN", "starting_structure": "a calculated one from the Alexandria database"}, "values": {"filled_shells": {"Cs 5p": {"electrons_per_atom": 6.0, "centre_eV": -4.99, "lower_mark_eV": -5.4, "upper_mark_eV": -4.1}, "Cu 3d": {"electrons_per_atom": 8.6, "centre_eV": -4.25, "lower_mark_eV": -5.7, "upper_mark_eV": -1.3}, "F 2p": {"electrons_per_atom": 5.4, "centre_eV": -2.57, "lower_mark_eV": -6.1, "upper_mark_eV": -0.8}}, "shares_within_0.3_eV_of_the_valence_band_top_percent": {"F 2p": 70, "Cu 3d": 28, "the rest": 2}, "shares_within_0.3_eV_of_the_conduction_band_bottom_percent": {"F 2p": 63, "Cu 3d": 35, "the rest": 2}, "shares_of_the_highest_filled_state_percent": {"F 2p": 70, "Cu 3d": 28, "the rest": 2}, "shares_of_the_lowest_empty_state_percent": {"F 2p": 62, "Cu 3d": 35, "the rest": 3}, "other_spins_edge_below_the_valence_band_top_eV": 0.52, "other_spins_edge_above_the_conduction_band_bottom_eV": 0.52, "top_and_bottom_have_opposite_spins": false}, "ground_state": {"method": "r²SCAN", "program": "our DFT code", "energy_above_hull_meV_per_atom": 27, "magnetic_order": "ferromagnetic", "kind_of_order_is_decided_in_this_method": false}, "notes_on_the_results": {"notes": ["The highest energy at which Cs 5p holds most of the states is −4.60 eV, with no empty range between that and the next filled states.", "The remaining notes are on the crystal's structure and ground state.", "The magnetic order is undecided, since the lowest states are too close to rank with confidence.", "The gap depends on the order: in r²SCAN and on the same k-points, another state, with opposed spins and no net moment, has a gap that is 0.09 eV wider.", "Without a U, the gap in r²SCAN of a compound with moments on an open d shell can be several times too narrow."]}, "run_times": {"this_property": ["Our DFT code, r²SCAN single point with density of states (11 atoms, 6×6×6 k-mesh, 11×11×11 k-mesh for the density of states, spin-polarised): 88 s on 16 vCPUs (Intel Xeon)."]}}